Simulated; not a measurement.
{"formula": "CaEu2Ag3Pb3", "space_group": "P-6m2", "property": "plasma frequency and Fermi velocity", "method": {"name": "r²SCAN", "program": "The DFT code and BoltzTraP2 26.3.1", "known_error": "In our tests on 28 metals, its plasma frequencies missed the measured ones by 13% in the median and were mostly too high, most of all in the magnets Fe and FeSn, at 1.7 and 2.6 times the measured."}, "notes": ["BoltzTraP2 interpolated the bands from 539 irreducible k-points. The sums over the Fermi surface are at 300 K, without spin–orbit coupling, averaged over magnetic domains. The plasma frequency is Drude's, unscreened. All electrons are taken to have one mean free path λ, which isn't calculated. Correlations that make electrons heavier are left out.", "These are the figures of the magnetic order that is given, and can change much with that order.", "The remaining notes are on the crystal's structure and ground state.", "r²SCAN puts Eu's filled 4f levels too high, which narrows the gap of a compound of divalent Eu or closes it, and its volume can be 5% too small.", "A non-collinear magnetic order, of which none was calculated, may be lower.", "r²SCAN can choose the wrong magnetic order in a metal."], "caution": "The crystal's structure or ground state is in some doubt; see the notes after the results.", "values": {"plasma_frequency_eV": 1.96, "rms_fermi_velocity_1e5_m_per_s": 2.89, "resistivity_times_mean_free_path_1e-16_ohm_m2": 41.6, "lowest_plasma_frequency_eV": 1.49, "highest_plasma_frequency_eV": 2.15, "resistivity_times_mean_free_path_along_best_axis_1e-16_ohm_m2": 35.8, "resistivity_times_mean_free_path_along_worst_axis_1e-16_ohm_m2": 61.4}, "structure": {"cell": {"a": 4.933, "c": 11.412}, "sites": [["Ca", "1a", 0, 0, 0], ["Eu", "2g", 0, 0, 0.3307], ["Ag", "1d", "1/3", "2/3", 0.5], ["Ag", "2i", "2/3", "1/3", 0.1816], ["Pb", "1f", "2/3", "1/3", 0.5], ["Pb", "2h", "1/3", "2/3", 0.1456]], "relaxed_in": "r²SCAN", "starting_structure": "a calculated one, made by putting other elements into a structure from the Materials Project or the Crystallography Open Database and relaxing it with the learned potential PET-OMat"}, "ground_state": {"method": "r²SCAN", "program": "dft", "energy_above_hull_meV_per_atom": 0, "magnetic_order": "antiferromagnetic"}, "notes_on_the_results": {"notes": ["The plasma frequency is 2.15 eV in the ab plane and 1.49 along c, with a root mean square of 1.96. On their own k-mesh, these sums have 0.47 states per eV and atom at the Fermi level.", "The resistivity times λ is 35.8 × 10⁻¹⁶ Ω m² in the ab plane and 61.4 along c, with a harmonic mean of 41.6.", "The remaining notes are on the crystal's structure and ground state.", "Spin–orbit coupling takes the ground state's density of states at the Fermi level from 0.52 to 0.97 per eV per atom. So large a change may come from a sharp peak, and is then unreliable."]}, "run_times": {"this_property": ["r²SCAN single point with band energies, 8 runs (18 atoms, 250 k-points, spin-polarised): from 39 s (bands at 36 k-points) to 6.7 min (bands at 320 k-points) on 16 vCPUs, summing to 28 min.", "BoltzTraP2, band interpolation and Boltzmann transport, 4 runs (18 atoms, 44 bands): from 7 s (36 irreducible k-points) to 10 s (539 irreducible k-points) on 4 vCPUs (AMD EPYC), summing to 36 s.", "Together these used 7.5 vCPU-hours."]}}